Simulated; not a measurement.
{"formula": "CuZn3InS5", "space_group": "P1", "property": "Pockels effect", "method": {"name": "r²SCAN perturbation theory for χ⁽²⁾, the Raman tensors, the Born charges and the vibrations at Γ, in a clamped cell at 0 K and at low optical frequency", "program": "The DFT code, with our own scripts for combining those by Veithen, Gonze and Ghosez's formula", "known_error": "In our tests on three crystals whose gaps in r²SCAN are under 1.5 eV, CdSe's r was 0.9 times the measured one, GaAs's 1.4 times, and CuCl's had the wrong sign."}, "notes": ["r is in Voigt's notation, with x along a, y along b and z normal to both. Symmetry gives the entries that aren't listed, and all change sign in the inverted crystal.", "Each largest value is over all polarisations of the light and directions of the field. The field's sense, which isn't given, is the one that makes r positive, and its parts' signs follow that.", "A field E changes the refractive index n by −n³rE/2.", "Copper's filled 3d levels lie too high in r²SCAN, which often makes the gap far too narrow, so the electrons' response may be several times too large.", "The electrons' and the ions' parts are given for the six largest entries only.", "The remaining notes are on the crystal's structure and ground state.", "r²SCAN puts Cu's and Ag's filled d levels too high, so such a compound's gap is typically 0.6 to 1.1 eV too narrow, and can close."], "structure": {"cell": {"a": 6.321, "b": 6.658, "c": 10.172, "alpha": 109.11, "beta": 90.02, "gamma": 89.97}, "sites": [["Cu", "1a", 0, 0, 0], ["Cu", "1a", 0.4993, 0.8712, 0.3973], ["Zn", "1a", 0.0033, 0.2028, 0.4015], ["Zn", "1a", 0.4972, 0.265, 0.2067], ["Zn", "1a", 0.496, 0.4629, 0.5892], ["Zn", "1a", 0.4987, 0.6697, 0.0017], ["Zn", "1a", 0.9903, 0.4022, 0.7944], ["Zn", "1a", 0.9972, 0.7995, 0.598], ["In", "1a", 0.499, 0.0616, 0.7994], ["In", "1a", 0.9978, 0.5984, 0.1997], ["S", "1a", 0.3627, 0.9988, 0.0099], ["S", "1a", 0.3657, 0.4143, 0.7971], ["S", "1a", 0.3674, 0.7907, 0.5868], ["S", "1a", 0.3694, 0.1957, 0.3999], ["S", "1a", 0.3907, 0.6001, 0.2006], ["S", "1a", 0.8624, 0.88, 0.4077], ["S", "1a", 0.8675, 0.2478, 0.1984], ["S", "1a", 0.8677, 0.6714, 0.9895], ["S", "1a", 0.8672, 0.4698, 0.5974], ["S", "1a", 0.8913, 0.0678, 0.8014]], "relaxed_in": "r²SCAN", "starting_structure": "a calculated one from the Materials Project"}, "values": {"largest_r_pm_per_V": 1.58, "largest_n3r_pm_per_V": 25.2, "largest_n3r_over_the_permittivity_along_the_field_pm_per_V": 2.64, "of_the_largest_r": {"light_polarised": "at θ = 81° from z and φ = 1° from x", "field": "at θ = 84° from z and φ = 4° from x", "electrons_part_pm_per_V": 0.81, "ions_part_pm_per_V": 0.76, "clamped_permittivity_along_the_field": 9.54, "vibrations_that_give_most": [{"frequency_cm-1": 264, "part_pm_per_V": 0.4, "kinetic_energy": "70% on S and 22% on Zn"}, {"frequency_cm-1": 260, "part_pm_per_V": 0.23, "kinetic_energy": "74% on S and 18% on Zn"}]}, "r_pm_per_V": {"r11": -1.48, "r21": 0.68, "r31": 0.68, "r42": 0.66, "r53": 0.65, "r23": 0.62, "r62": 0.52, "r51": -0.42, "r13": -0.37, "r33": 0.22, "r32": 0.19, "r12": -0.14, "r61": -0.1, "r22": 0.07, "r43": -0.04, "r41": -0.02, "r63": 0.02, "r52": -0.01}, "electrons_parts_pm_per_V": {"r11": -0.7, "r21": 0.07, "r31": 0.11, "r42": 0.66, "r53": 0.11, "r23": 0.66}, "ions_parts_pm_per_V": {"r11": -0.78, "r21": 0.61, "r31": 0.56, "r42": 0.0, "r53": 0.54, "r23": -0.05}, "refractive_indices_for_light_polarised": {"at θ = 86° from z and φ = 87° from x": 2.478, "at θ = 5° from z and φ = −52° from x": 2.487, "at θ = 87° from z and φ = 177° from x": 2.522}}, "ground_state": {"method": "r²SCAN", "program": "dft", "energy_above_hull_meV_per_atom": 11, "magnetic_order": "none"}, "notes_on_the_results": {"notes": ["The electrons' response keeps r²SCAN's own gap, which is about 1.3 eV on its k-mesh, though a mesh can miss the band edges. The cell is clamped, as above its acoustic resonances, so the part that a piezoelectric strain adds is left out.", "The product n³r is largest for about the same light and field as r.", "The ratio of n³r to the clamped permittivity along the field is largest for about the same light and field as r."]}, "run_times": {"this_property": ["r²SCAN DFPT Raman tensors and χ⁽²⁾ with their ground state (20 atoms, 48 k-points, 168-point k-mesh for the density and further k-points of its own for the field's response): 33 min on 16 vCPUs (AMD EPYC).", "r²SCAN DFPT Γ-point phonons, permittivity and Born charges with their ground state (20 atoms, 60 k-points, further k-points of its own for the field's response): 7.4 min on 16 vCPUs (AMD EPYC).", "Together these used 11 vCPU-hours."]}}